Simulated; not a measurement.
{"material": "amorphous SiO₂/largely crystalline HfO₂ with an oxide layer of 75% V and 25% Ca", "family": "dipole layers between amorphous silica and largely crystalline hafnia", "design": {"dopant": "Ca", "codopant": "V", "share": 75}, "added_cations_1e14_per_cm2": {"Ca": 1.81, "V": 5.44}, "method": "Learned potentials made this structure. NEP89 quenched the two films, and PET-MAD relaxed them, and then, with every mass set to 25 u, melted the middle of the stack at 5000 K, held it at 3200 K for 4.5 ps, cooled it to 1400 K in 9 ps and then to 100 K, and relaxed it. r²SCAN at 500 eV (PAW, Γ point, dipole correction) then relaxed it for up to 12 steps, towards 0.12 eV/Å. Atoms tagged 0 stayed where the potentials put them, and those tagged 2 moved as one body. The undoped stacks' and crystalline oxides' values were calculated beforehand in the DFT code, with the same PAW files. A threshold shift is the vacuum step of a blank, which is the same stack with a layer of HfO₂, less this stack's.", "check_against_measurements": "This method missed its check: for six elements, differences between mean shifts were 0.32 V off, where 0.25 was allowed and predicting no change gives 0.44. That supports a large change's direction, and not its size. The other quantities are unchecked. No measured shift was compared for Ca. No measured shift was compared for V.", "limits": "There is no silicon channel, gate metal or fixed charge, and the layer was put at the interface by hand. The potentials have no explicit long-range electrostatics. PET-MAD's energies favour large dipoles more than r²SCAN's do, so it probably exaggerates differences between layers. The slab's free faces can set its gap. The melt's height is fixed by an assumed volume for each oxide, which the added thickness mostly repeats.", "note": "This is one small glass. Its step scatters from glass to glass by 0.6 to 1.2 V, depending on the layer, so only the mean of many is a prediction. A state's shares are as the DFT code divides it among the atoms, and another division would give other shares.", "zero_of_the_shifts": "The blank only adds HfO₂ to HfO₂, which should shift nothing, yet its vacuum step lies 0.26 ± 0.05 V from that of the stack with no layer, for an unknown cause. So the zero of these shifts is unsure by about that much, and those from the blank were mostly more negative than the measured ones.", "threshold_shift_of_all_cells_V": {"mean": -0.392, "standard_error": 0.072, "cells": 125, "mean_from_the_stack_with_no_layer": -0.116}, "r2SCAN": {"vacuum_step_hafnia_less_silica_eV": -1.316, "slab_gap_eV": 1.998, "highest_filled_state_shares": {"O": 0.93, "Si": 0.07, "Hf": 0.0, "Ca": 0.0, "V": 0.0}, "lowest_empty_state_shares": {"O": 0.27, "Si": 0.01, "Hf": 0.01, "Ca": 0.0, "V": 0.71}, "threshold_shift_V": -0.302, "largest_force_left_eV_per_angstrom": 0.059, "dopants": {"Ca": {"effective_coordination_number": 5.49, "oxygen_bond_angstrom": 2.399, "share_of_its_oxygens_on_Si": 0.09, "share_of_its_oxygens_on_Hf": 0.64}, "V": {"effective_coordination_number": 4.09, "oxygen_bond_angstrom": 1.739, "share_of_its_oxygens_on_Si": 0.14, "share_of_its_oxygens_on_Hf": 0.55}}, "Si_O_Si_bridges": 45, "oxygens_on_one_Si": 5, "O_O_bonds": 0}, "structure_from_the_learned_potentials": {"cell_angstrom": [10.5, 10.5, 30.0], "elements": "O O O O Si O Si O O O O O Si O O Si Si Si O Si Si O O O Si O Si O O Si O O O Si O O O O O Si Si O O Si O O O O O Si Si O O O O O O Si Si O Si O O O Si Si O O Si O O Si O O Hf Hf O O O O O O O O O Hf Hf O Hf O Hf Hf Hf Hf O O Hf O Hf O O O O O O O O Hf Hf O Hf Hf Hf O O O Hf O O O O O O Hf O Hf O O O O O O Hf Hf O O O Hf O O O O Hf Hf O O O O O Ca V O O O Ca V V V O O O O O O V V O O O", "tags": "1011000011011110101110010000111011011111000100010111010000001110010100101121121211222112121112222122121112122222112222212112111112122121111222121111111111111111111111111", "positions_angstrom": [[5.436, 7.149, 10.358], [8.443, 6.073, 7.983], [6.771, 5.527, 12.828], [5.354, 10.138, 12.16], [9.724, 2.888, 8.464], [2.887, 0.908, 8.169], [4.263, 3.494, 7.136], [10.034, 6.24, 5.973], [1.054, 9.295, 10.071], [9.975, 2.886, 14.775], [4.219, 4.968, 6.47], [10.34, 6.582, 10.29], [3.391, 1.839, 9.389], [4.097, 5.37, 13.204], [1.506, 5.527, 12.281], [7.697, 0.242, 5.994], [1.972, 1.918, 11.89], [8.454, 5.959, 6.35], [6.858, 1.689, 11.15], [2.984, 4.815, 12.153], [5.491, 6.154, 13.626], [3.634, 6.554, 8.331], [2.22, 6.694, 6.167], [0.667, 2.2, 12.736], [1.938, 1.7, 7.082], [7.77, 4.581, 5.759], [6.352, 8.117, 6.253], [4.83, 7.526, 6.109], [7.977, 5.585, 10.447], [5.873, 0.447, 10.85], [8.45, 3.612, 11.994], [3.028, 2.708, 6.38], [8.919, 8.834, 9.214], [9.205, 5.723, 9.404], [8.655, 2.882, 7.277], [9.142, 2.08, 9.806], [0.805, 8.091, 12.289], [5.734, 6.06, 15.213], [2.087, 2.135, 10.295], [8.41, 2.153, 11.284], [7.491, 9.409, 8.637], [9.236, 10.458, 5.55], [0.541, 7.594, 8.068], [1.767, 9.207, 11.512], [6.641, 9.567, 5.521], [3.904, 3.24, 8.729], [10.012, 4.357, 9.099], [6.636, 9.918, 9.891], [6.643, 8.289, 7.836], [4.228, 6.405, 9.824], [8.123, 5.206, 12.023], [3.263, 8.52, 11.488], [7.672, 0.173, 7.628], [2.683, 0.195, 19.092], [0.144, 10.117, 7.835], [0.609, 8.67, 5.666], [5.844, 3.1, 6.965], [0.024, 8.908, 8.916], [0.727, 7.261, 6.467], [7.322, 1.73, 5.442], [0.288, 6.558, 11.887], [2.959, 3.188, 12.367], [3.426, 5.273, 10.628], [1.306, 0.767, 5.91], [0.179, 10.134, 6.205], [4.409, 8.916, 12.618], [0.671, 2.4, 7.883], [9.42, 6.038, 12.63], [3.73, 6.478, 6.734], [7.495, 7.1, 5.707], [4.545, 1.078, 10.182], [7.357, 3.101, 6.348], [10.284, 0.043, 18.936], [2.237, 5.532, 20.428], [7.35, 7.115, 24.13], [1.006, 7.181, 20.443], [2.16, 1.842, 20.734], [8.498, 1.865, 24.558], [4.115, 8.275, 16.955], [8.824, 3.616, 22.745], [9.009, 1.117, 12.41], [2.261, 8.802, 20.641], [3.247, 5.361, 24.556], [0.85, 3.612, 22.552], [0.811, 8.864, 24.511], [1.188, 3.684, 20.488], [9.02, 1.924, 19.286], [8.499, 8.863, 24.558], [6.409, 3.697, 20.325], [6.098, 3.617, 22.546], [7.774, 0.315, 16.614], [6.394, 0.086, 20.327], [3.82, 8.914, 19.254], [7.35, 3.615, 24.132], [3.253, 8.868, 24.555], [6.057, 8.866, 24.499], [4.689, 8.867, 23.025], [2.951, 0.048, 16.192], [9.941, 8.865, 23.036], [3.252, 1.865, 24.554], [7.549, 5.376, 20.674], [3.569, 3.615, 22.737], [7.412, 1.87, 20.648], [3.434, 9.394, 13.879], [10.2, 1.812, 20.938], [3.574, 7.116, 22.745], [8.813, 0.566, 14.878], [4.689, 1.867, 23.025], [7.353, 0.114, 24.131], [0.808, 1.866, 24.513], [9.941, 1.866, 23.037], [2.103, 3.614, 24.135], [8.964, 8.835, 18.985], [9.344, 4.919, 16.989], [8.822, 7.118, 22.74], [6.053, 5.366, 24.502], [2.103, 7.115, 24.136], [6.1, 7.114, 22.544], [0.852, 7.118, 22.551], [4.967, 5.322, 20.896], [3.573, 0.118, 22.738], [4.955, 7.124, 19.021], [6.302, 1.786, 17.003], [2.107, 0.114, 24.137], [4.986, 8.899, 20.921], [6.431, 7.07, 20.423], [10.23, 5.403, 20.875], [3.403, 5.638, 16.981], [4.852, 1.874, 20.553], [0.805, 5.369, 24.503], [5.971, 10.059, 15.937], [8.495, 5.368, 24.555], [4.686, 5.364, 23.027], [3.841, 5.355, 19.134], [6.057, 1.868, 24.499], [7.665, 6.962, 18.707], [7.493, 3.67, 15.524], [9.027, 5.35, 19.109], [2.819, 3.502, 19.177], [8.826, 0.115, 22.746], [0.851, 0.114, 22.556], [6.1, 0.114, 22.545], [1.073, 0.056, 20.461], [9.937, 5.368, 23.031], [0.83, 0.124, 14.449], [10.202, 7.151, 18.906], [7.514, 8.853, 20.456], [2.306, 7.435, 18.53], [10.203, 8.853, 20.898], [6.424, 7.683, 16.707], [3.48, 1.822, 19.373], [7.815, 0.26, 18.765], [5.233, 10.217, 18.742], [5.289, 7.717, 13.202], [5.349, 3.983, 16.263], [2.82, 7.258, 16.89], [4.93, 0.964, 16.383], [2.182, 9.711, 15.031], [4.609, 1.926, 15.124], [8.375, 8.964, 17.028], [2.081, 0.244, 12.003], [9.011, 2.0, 17.137], [1.774, 8.058, 15.687], [10.401, 3.587, 19.034], [8.973, 3.49, 16.159], [9.984, 1.37, 13.898], [7.894, 3.628, 18.935], [5.356, 4.186, 18.627], [3.945, 1.89, 17.737]]}, "structure_after_r2SCAN": {"cell_angstrom": [10.5, 10.5, 30.0], "elements": "O O O O Si O Si O O O O O Si O O Si Si Si O Si Si O O O Si O Si O O Si O O O Si O O O O O Si Si O O Si O O O O O Si Si O O O O O O Si Si O Si O O O Si Si O O Si O O Si O O Hf Hf O O O O O O O O O Hf Hf O Hf O Hf Hf Hf Hf O O Hf O Hf O O O O O O O O Hf Hf O Hf Hf Hf O O O Hf O O O O O O Hf O Hf O O O O O O Hf Hf O O O Hf O O O O Hf Hf O O O O O Ca V O O O Ca V V V O O O O O O V V O O O", "tags": "1011000011011110101110010000111011011111000100010111010000001110010100101121121211222112121112222122121112122222112222212112111112122121111222121111111111111111111111111", "positions_angstrom": [[5.453, 6.97, 10.383], [8.443, 6.073, 7.983], [6.74, 5.512, 12.813], [5.321, 10.108, 12.157], [9.724, 2.888, 8.464], [2.887, 0.908, 8.169], [4.263, 3.494, 7.136], [10.034, 6.24, 5.973], [1.041, 9.291, 10.074], [9.756, 2.842, 14.696], [4.219, 4.968, 6.47], [10.32, 6.585, 10.289], [3.369, 1.842, 9.393], [4.043, 5.333, 13.122], [1.443, 5.499, 12.281], [7.697, 0.242, 5.994], [1.922, 1.883, 11.88], [8.454, 5.959, 6.35], [6.796, 1.699, 11.114], [2.906, 4.78, 12.108], [5.423, 6.104, 13.57], [3.634, 6.554, 8.331], [2.22, 6.694, 6.167], [0.612, 2.128, 12.732], [1.938, 1.7, 7.082], [7.77, 4.581, 5.759], [6.352, 8.117, 6.253], [4.83, 7.526, 6.109], [7.964, 5.572, 10.431], [5.834, 0.428, 10.845], [8.404, 3.601, 11.971], [3.028, 2.708, 6.38], [8.917, 8.838, 9.215], [9.196, 5.717, 9.401], [8.655, 2.882, 7.277], [9.115, 2.082, 9.788], [0.798, 8.072, 12.282], [5.573, 5.953, 15.16], [2.048, 2.117, 10.282], [8.349, 2.156, 11.24], [7.491, 9.409, 8.637], [9.236, 10.458, 5.55], [0.541, 7.594, 8.068], [1.764, 9.181, 11.501], [6.641, 9.567, 5.521], [3.904, 3.24, 8.729], [10.012, 4.357, 9.099], [6.613, 9.906, 9.888], [6.643, 8.289, 7.836], [4.203, 6.332, 9.817], [8.089, 5.2, 12.005], [3.258, 8.492, 11.44], [7.672, 0.173, 7.628], [2.265, 0.164, 18.931], [0.144, 10.117, 7.835], [0.609, 8.67, 5.666], [5.844, 3.1, 6.965], [0.024, 8.908, 8.916], [0.727, 7.261, 6.467], [7.322, 1.73, 5.442], [0.249, 6.549, 11.886], [2.893, 3.162, 12.349], [3.31, 5.242, 10.581], [1.306, 0.767, 5.91], [0.179, 10.134, 6.205], [4.362, 8.887, 12.608], [0.671, 2.4, 7.883], [9.378, 6.034, 12.624], [3.73, 6.478, 6.734], [7.495, 7.1, 5.707], [4.5, 1.06, 10.194], [7.357, 3.101, 6.348], [9.867, 0.003, 18.772], [1.787, 5.472, 20.258], [6.877, 7.063, 23.954], [0.566, 7.117, 20.27], [1.712, 1.803, 20.582], [8.025, 1.813, 24.381], [3.786, 8.121, 16.753], [8.351, 3.564, 22.568], [8.934, 1.077, 12.327], [1.809, 8.742, 20.422], [2.774, 5.309, 24.379], [0.377, 3.56, 22.376], [0.338, 8.812, 24.334], [0.725, 3.626, 20.315], [8.567, 1.879, 19.125], [8.026, 8.811, 24.382], [5.956, 3.64, 20.165], [5.625, 3.565, 22.369], [7.473, 0.236, 16.427], [5.941, 0.029, 20.132], [3.388, 8.853, 19.046], [6.877, 3.563, 23.955], [2.78, 8.816, 24.378], [5.584, 8.814, 24.323], [4.216, 8.815, 22.848], [2.675, -0.087, 16.164], [9.468, 8.813, 22.859], [2.78, 1.813, 24.377], [7.091, 5.333, 20.505], [3.096, 3.563, 22.56], [6.953, 1.807, 20.479], [3.331, 9.326, 13.836], [9.744, 1.776, 20.764], [3.101, 7.064, 22.568], [8.68, 0.478, 14.789], [4.216, 1.815, 22.848], [6.88, 0.062, 23.955], [0.336, 1.814, 24.336], [9.468, 1.814, 22.86], [1.63, 3.562, 23.958], [8.549, 8.787, 18.862], [8.832, 4.873, 16.817], [8.349, 7.066, 22.563], [5.58, 5.314, 24.326], [1.63, 7.063, 23.959], [5.627, 7.062, 22.367], [0.379, 7.066, 22.374], [4.504, 5.248, 20.726], [3.1, 0.066, 22.561], [4.498, 7.052, 18.889], [5.974, 1.707, 16.875], [1.634, 0.063, 23.96], [4.519, 8.877, 20.727], [5.98, 7.025, 20.264], [9.77, 5.347, 20.702], [3.014, 5.514, 16.784], [4.395, 1.805, 20.369], [0.332, 5.317, 24.327], [5.682, 9.984, 15.768], [8.022, 5.316, 24.378], [4.214, 5.313, 22.85], [3.391, 5.282, 18.964], [5.584, 1.816, 24.322], [7.226, 6.94, 18.563], [7.146, 3.465, 15.261], [8.57, 5.298, 18.947], [2.337, 3.442, 18.974], [8.353, 0.063, 22.569], [0.378, 0.062, 22.379], [5.628, 0.062, 22.369], [0.647, 0.017, 20.292], [9.464, 5.316, 22.854], [0.678, 0.047, 14.342], [9.774, 7.086, 18.732], [7.064, 8.807, 20.312], [1.901, 7.346, 18.311], [9.756, 8.799, 20.718], [6.114, 7.638, 16.568], [3.031, 1.786, 19.19], [7.397, 0.189, 18.595], [4.825, 10.121, 18.505], [5.24, 7.686, 13.197], [5.024, 3.882, 16.131], [2.465, 7.139, 16.691], [4.618, 0.859, 16.273], [1.992, 9.607, 14.925], [4.256, 1.808, 15.008], [8.056, 8.91, 16.876], [2.084, 0.219, 11.982], [8.631, 1.965, 16.991], [1.456, 7.962, 15.47], [9.946, 3.545, 18.854], [8.602, 3.418, 15.978], [9.85, 1.318, 13.832], [7.436, 3.578, 18.781], [4.909, 4.118, 18.47], [3.612, 1.843, 17.606]]}, "run_times": ["melt and quench of 2 cells with the learned potential PET-MAD, 64 runs (169 atoms): 3,159 to 12,857 s each on 4 vCPUs (AMD EPYC, Intel Xeon).", "r²SCAN relaxation, 128 runs (169 atoms): 112 to 1,063 s each on 16 vCPUs (AMD EPYC, Intel Xeon).", "HSE06 single point, 4 runs (169 atoms): 953 to 1,256 s each on 16 vCPUs (AMD EPYC, Intel Xeon)."]}